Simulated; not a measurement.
{"formula": "Y3Ag2Ga3", "space_group": "Cmcm", "property": "relaxed structure and formation energy", "method": {"name": "r²SCAN", "program": "dft", "known_error": "On alloys and other crystals with few anions or none in our tests, it missed measured formation enthalpies by 0.05 eV per atom and volumes by 1.5% on average. Its competing phases and elements may have used any of our builds. Put on one zero, their energies agreed within 0.13 meV per atom in nine of ten, but about one magnetic run in fifty ended in another state."}, "notes": ["A learned potential took the relaxation's first steps, and DFT finished it. No distortion of lower symmetry was looked for, except any that an order of spins or orbitals brings, so the crystal may be unstable against one.", "The hull is built from a list of measured and predicted phases of these elements, in the same method. Most of those were relaxed by a learned potential and then loosely by DFT, which in a few left the potential's cell as it was.", "In our tests the cohesive energies of 22 transition metals missed by 0.4 eV per atom on average, and a compound carries its elements' errors in proportion.", "The states at the Fermi level are averaged over about 0.1 eV.", "A label such as Y1 counts that element's sites, in the structure's order.", "The formation energy is relative to hcp Y (ferromagnetic in r²SCAN, unlike the real metal; the moments lower that metal by about 40 meV per Y atom), fcc Ag and α-Ga.", "Our list of phases has no other structure of this formula, so none was compared."], "values": {"formation_energy_eV_per_atom": -0.586, "energy_above_hull_meV_per_atom": 35, "cohesive_energy_eV_per_atom": 3.91, "band_gap_eV": 0.0, "states_at_fermi_level_per_eV_per_atom": 0.52, "unenhanced_sommerfeld_coefficient_mJ_per_K2_per_mol_of_atoms": 1.22, "density_g_per_cm3": 6.61, "volume_Å3_per_atom": 21.72, "magnetic_order": "none", "dimensions_of_bonding": 3, "is_polar": false, "nearest_neighbours_Å": {"Ga–Ga": 2.55, "Ag–Ga": 2.6, "Y–Ga": 3.07}, "neighbours": {"Y1": "5 Ga (1 at 3.07, 2 at 3.09 and 2 at 3.18 Å), 4 Ag at 3.21 Å and 2 Y at 3.56 Å", "Y2": "7 Ga at 3.09 to 3.40 Å, 4 Ag (2 at 3.11, 1 at 3.17 and 1 at 3.28 Å) and 1 Y at 3.56 Å", "Ag": "4 Ga (2 at 2.60, 1 at 2.72 and 1 at 2.88 Å) and 6 Y at 3.11 to 3.28 Å", "Ga1": "2 Ag at 2.72 Å (109° apart) and 7 Y (1 at 3.07, 4 at 3.09 and 2 at 3.18 Å)", "Ga2": "1 Ga at 2.55 Å, 3 Ag (2 at 2.60 and 1 at 2.88 Å) and 6 Y at 3.09 to 3.40 Å"}, "shortest_distances_of_other_pairs_Å": {"Ag–Ag": 3.77}, "lowest_mixture_of_other_formulas": [{"formula": "YAgGa", "space_group": "Imm2", "share_of_atoms": 0.75, "formation_energy_eV_per_atom": -0.573, "structure_is_by_analogy": true}, {"formula": "YGa", "space_group": "Cmcm", "share_of_atoms": 0.25, "formation_energy_eV_per_atom": -0.764, "structure_is_from": "the Materials Project"}], "energy_above_that_mixture_meV_per_atom": 35}, "structure": {"cell": {"a": 4.428, "b": 10.702, "c": 14.669}, "sites": [["Y", "4c", 0, 0.1384, 0.25], ["Y", "8f", 0, 0.4086, 0.109], ["Ag", "8f", 0, 0.2955, 0.5986], ["Ga", "4c", 0, 0.8513, 0.25], ["Ga", "8f", 0, 0.1053, 0.0405]], "relaxed_in": "r²SCAN", "before_relaxation": {"source": "a calculated one from the Alexandria database", "space_group": "Cmcm", "cell": {"a": 4.443, "b": 10.82, "c": 14.688}, "sites": [["Y", "4c", 0, 0.1409, 0.25], ["Y", "8f", 0, 0.4127, 0.1097], ["Ag", "8f", 0, 0.2922, 0.5979], ["Ga", "4c", 0, 0.855, 0.25], ["Ga", "8f", 0, 0.105, 0.041]]}}, "notes_on_the_results": {"notes": ["No lower state came from starting with parallel or opposed spins."]}, "run_times": {"relaxation_and_ground_state": ["The learned potential PET-MAD, first guess at the structure, which DFT may not use (16 atoms): 13 s on 4 vCPUs (AMD EPYC).", "r²SCAN single point, 2 runs (16 atoms): 17 s (96 k-points, light settings) and 37 s (30 k-points, spin-polarised) on 4 vCPUs (AMD EPYC).", "r²SCAN single point, 9 runs: from 9 s (16 atoms, 288 k-points) to 38 s (32 atoms, 48 k-points, spin-polarised, light settings) on 16 vCPUs (AMD EPYC), summing to 2.7 min.", "r²SCAN relaxation (16 atoms, 120 k-points, 6 steps): 17 s on 16 vCPUs (AMD EPYC).", "r²SCAN single point with band energies (16 atoms, 180 k-points, bands at 150 k-points): 23 s on 16 vCPUs (AMD EPYC).", "Together these used 59 vCPU-minutes."]}}